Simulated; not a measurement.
{"formula": "C15H14N4O", "space_group": "P-1", "property": "band gap", "method": {"name": "HSE06, without phonons or spin–orbit coupling, but for the values that name the coupling", "program": "dft", "known_error": "In our tests on crystals of molecules or rare-gas atoms, HSE06's gap was 2 to 4.6 eV narrower than our G₀W₀'s and 3.8 narrower than one measured band gap, though 0.3 above one edge of absorption."}, "notes": ["HSE06's band edges were sought on its k-mesh, at points where the ground state's bands lie at or near their edges, and where its own levels pointed to a narrower gap. So a place that symmetry doesn't fix is usually taken from those bands, and is only rough.", "Coordinates of k are in the reciprocal axes of the conventional cell."], "structure": {"cell": {"a": 6.492, "b": 9.189, "c": 10.799, "alpha": 100.27, "beta": 100.74, "gamma": 96.55}, "sites": [["C", "2i", 0.0293, 0.404, 0.1189], ["C", "2i", 0.0288, 0.5471, 0.1869], ["C", "2i", 0.0267, 0.1298, 0.7602], ["C", "2i", 0.0257, 0.241, 0.5737], ["C", "2i", 0.0637, 0.3119, 0.4751], ["C", "2i", 0.1245, 0.1023, 0.8783], ["C", "2i", 0.1505, 0.2482, 0.7068], ["C", "2i", 0.1592, 0.4052, 0.7883], ["C", "2i", 0.1716, 0.9503, 0.2982], ["C", "2i", 0.1755, 0.8417, 0.4751], ["C", "2i", 0.16, 0.6951, 0.9267], ["C", "2i", 0.2525, 0.4123, 0.465], ["C", "2i", 0.3479, 0.5048, 0.8356], ["C", "2i", 0.3486, 0.6488, 0.9042], ["C", "2i", 0.3726, 0.2095, 0.7023], ["H", "2i", 0.1358, 0.7049, 0.7083], ["H", "2i", 0.1761, 0.3687, 0.0999], ["H", "2i", 0.1762, 0.6248, 0.2205], ["H", "2i", 0.1604, 0.8077, 0.9782], ["H", "2i", 0.2096, 0.4873, 0.4], ["H", "2i", 0.2432, 0.0604, 0.1586], ["H", "2i", 0.3284, 0.4802, 0.5594], ["H", "2i", 0.368, 0.3471, 0.4292], ["H", "2i", 0.3582, 0.0969, 0.6465], ["H", "2i", 0.4355, 0.0919, 0.301], ["H", "2i", 0.4648, 0.2142, 0.799], ["H", "2i", 0.4594, 0.2857, 0.6563], ["H", "2i", 0.4969, 0.4711, 0.82], ["H", "2i", 0.4964, 0.7253, 0.9397], ["O", "2i", 0.2793, 0.935, 0.4148], ["N", "2i", 0.112, 0.7307, 0.6199], ["N", "2i", 0.2115, 0.0832, 0.9771], ["N", "2i", 0.2639, 0.826, 0.5918], ["N", "2i", 0.2831, 0.0523, 0.2526]], "relaxed_in": "r²SCAN+rVV10", "starting_structure": "a measured one from the Crystallography Open Database"}, "values": {"band_gap_eV": 4.44, "gap_type": "indirect, but nearly direct", "valence_top_at": "zone-boundary point k = (0, 0, 0.5)", "conduction_bottom_at": "near k = (0.07, 0.36, 0.34)", "least_direct_gap_eV": 4.46, "least_direct_gap_at": "near k = (0.09, 0.29, −0.56)", "band_gap_with_spin_orbit_eV": 4.44}, "ground_state": {"method": "r²SCAN+rVV10", "program": "dft", "energy_above_hull_meV_per_atom": 225, "band_gap_eV": 3.59, "magnetic_order": "none"}, "notes_on_the_results": {"notes": ["At their nearest, the two edges' k-points lie 0.27 Å⁻¹ apart.", "Spin–orbit coupling doesn't change the gap in r²SCAN on this structure, and so is taken not to change HSE06's.", "The remaining notes are on the crystal's structure and ground state.", "Its volume ends 6% smaller than in the measured structure from which it began. The calculation leaves out thermal and zero-point expansion."]}, "run_times": {"this_property": ["HSE06 single point with band energies (68 atoms, 12 k-points, bands at 8 k-points): 41 s on 32 vCPUs (Intel Xeon).", "r²SCAN single point, 2 runs (68 atoms): 13 s (16 k-points) and 55 s (72 k-points) on 16 vCPUs (Intel Xeon).", "r²SCAN single point with band energies, 3 runs (68 atoms, 16 k-points): from 15 s (bands at 15 k-points) to 56 s (bands at 59 k-points) on 16 vCPUs (Intel Xeon), summing to 1.9 min.", "r²SCAN+SOC single point with band energies (68 atoms, 16 k-points, with a search for the band edges over many further k-points): 50 s on 16 vCPUs (Intel Xeon).", "Together these used 85 vCPU-minutes.", "Of these, the runs added for a study of the band edges with spin–orbit coupling (methods run: r²SCAN, r²SCAN+SOC) used 63 vCPU-minutes.", "A calculation may also rest on runs that weren't added for it."]}}